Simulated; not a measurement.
{"formula": "SrTi3Bi4", "space_group": "Fmmm", "property": "electric field gradients and quadrupole couplings", "method": {"name": "r²SCAN+rVV10", "program": "dft", "known_error": "In our tests on 74 crystals, 83 quadrupole couplings of various elements lay typically 10% from the measured ones, and within 25% four times in five, though small ones can be far off."}, "notes": ["The gradients are for atoms at rest. Vzz is the tensor's principal value of largest size. A coupling is the size of eQVzz/h, for the isotope's tabulated quadrupole moment Q (Stone, IAEA, INDC(NDS)-0833, 2021, and for Bi arXiv:2503.19488). A site's number counts its element's sites in the structure's order. The gradients are calculated with harder PAW data than usual, which can change the gradients at elements other than Bi by about a tenth.", "Spin–orbit coupling is left out, which can move the gradients at and beside Bi. In our tests it moved some heavy elements' by next to nothing, and Bi's in Bi₂Se₃ by over half."], "caution": "Some of these results are doubtful; see the notes after them.", "values": {"sites": {"Sr": {"Vzz_1e21_V_per_m2": -0.43, "asymmetry": 0.89, "isotope": "87Sr", "quadrupole_coupling_size_MHz": 3.18, "highest_NQR_line_MHz": 0.494}, "Ti1": {"Vzz_1e21_V_per_m2": -5.14, "asymmetry": 0.02, "isotope": "49Ti", "quadrupole_coupling_size_MHz": 30.7, "highest_NQR_line_MHz": 6.58}, "Ti2": {"Vzz_1e21_V_per_m2": -4.92, "asymmetry": 0.24, "isotope": "49Ti", "quadrupole_coupling_size_MHz": 29.4, "highest_NQR_line_MHz": 6.26}, "Bi1": {"Vzz_1e21_V_per_m2": -41.1, "asymmetry": 0.19, "Vzz_axis": "along c", "isotope": "209Bi", "quadrupole_coupling_size_MHz": 419, "highest_NQR_line_MHz": 69.6}, "Bi2": {"Vzz_1e21_V_per_m2": 15.9, "asymmetry": 0.2, "Vzz_axis": "along c (along its bonds to Bi and Sr)", "isotope": "209Bi", "quadrupole_coupling_size_MHz": 162, "highest_NQR_line_MHz": 27.0}, "Bi3": {"Vzz_1e21_V_per_m2": -43.8, "asymmetry": 0.31, "Vzz_axis": "at 35° to its shortest bond (to Ti)", "isotope": "209Bi", "quadrupole_coupling_size_MHz": 446, "highest_NQR_line_MHz": 73.8}}}, "structure": {"cell": {"a": 5.981, "b": 10.382, "c": 25.705}, "sites": [["Sr", "8i", 0, 0, 0.1962], ["Ti", "8i", 0, 0, 0.4113], ["Ti", "16j", 0.25, 0.25, 0.0907], ["Bi", "8h", 0, 0.3311, 0], ["Bi", "8i", 0, 0, 0.0662], ["Bi", "16m", 0, 0.1629, 0.3202]], "relaxed_in": "r²SCAN+rVV10", "starting_structure": "a guess, made by putting other elements into another crystal's structure, and relaxing or resizing it with learned potentials"}, "ground_state": {"method": "r²SCAN+rVV10", "program": "dft", "energy_above_hull_meV_per_atom": 0, "magnetic_order": "none"}, "notes_on_the_results": {"notes": ["By Löwdin's projections, Bi1's p orbital along the axis of Vzz holds 1.32 electrons, and the two across it 1.16 each on average; Bi2's p orbital along the axis of Vzz holds 1.17 electrons, and the two across it 1.25 each on average; Bi3's p orbital along the axis of Vzz holds 1.32 electrons, and the two across it 1.14 each on average. These counts move charge from anions to cations, so they compare only between sites with like neighbours, and to about 0.03 electron. In our tests an imbalance of under 0.2 electron followed the gradient poorly.", "At Sr, Ti1 and Ti2, a coarser mesh of k-points may change the gradient by up to a quarter, or by 0.04 × 10²¹ V/m² where it is small.", "Where the asymmetry is near 1, Vzz's sign and axis say little."]}, "run_times": {"this_property": ["r²SCAN+rVV10 single point with electric field gradients, 2 runs (16 atoms, 800 eV cutoff): 80 s (240 k-points) and 2.2 min (576 k-points) on 16 vCPUs (Intel Xeon).", "r²SCAN+rVV10 single point (16 atoms, 240 k-points): 44 s on 16 vCPUs (Intel Xeon).", "Together these used 68 vCPU-minutes."]}}